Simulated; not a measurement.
{"series": "Cr between the atoms in different crystals, at a charge of +1, as a scatterer of heat", "what_changes": "the host, in order of its own conductivity", "about": "These values are gathered from the members' own records, and the series may have further members that aren't given here. A pair of members is compared in the methods that have both. The methods disagree on it if two put it in opposite orders, each by more than any stated margin, and it's otherwise too close to tell if one is within that margin. Signs are counted likewise. A percentage is null where the mean size is within the margin. Agreement between methods doesn't show that they're right.", "quantities": [{"quantity": "the thermal resistivity that 1e20 defects per cm³ add at 300 K, in m K/kW", "methods_and_checks": ["Each value is from VASP's force constants in that method, our T-matrix for one defect, and phono3py's Boltzmann equation, with our own sum over the three lowest branches. HSE06 and PBEsol take part of their force constants from r²SCAN, so the three aren't independent. Scattering by free carriers is left out, and for dopants that give them the measured added resistivity is typically four times r²SCAN's. For other impurities r²SCAN's is typically off by a factor of 1.6, either way. Both missed our pass mark of 1.5. Defects nearly always lower the conductivity, so the tally of signs says little here."], "members": [{"member": "GaAs", "r²SCAN": 15.6, "HSE06": 12.4, "PBEsol": 16.9}, {"member": "Ge", "note": "It's rough in PBEsol, for a reason that its own record gives.", "r²SCAN": 10.6, "HSE06": 7.42, "PBEsol": 18.7}, {"member": "ordered SiGe", "r²SCAN": 8.26, "HSE06": 7.33, "PBEsol": 8.96}, {"member": "Si", "r²SCAN": 5.95, "HSE06": 5.66, "PBEsol": 6.11}, {"member": "4H-SiC", "r²SCAN": 2.31, "HSE06": 2.18, "PBEsol": 2.36}, {"member": "3C-SiC", "r²SCAN": 2.97, "HSE06": 2.92, "PBEsol": 3.09}], "agreement": {"all methods": {"on_each_member's_sign": {"agree": 6, "disagree": 0}, "on_each_pair's_order": {"agree": 14, "disagree": 1}}, "HSE06 against r²SCAN": {"on_each_member's_sign": {"agree": 6, "disagree": 0}, "on_each_pair's_order": {"agree": 15, "disagree": 0}, "mean_difference": -1.3, "mean_absolute_difference_as_percent_of_the_mean_size": 17.0, "mean_absolute_difference_in_changes_between_members_as_percent_of_their_mean_size": 27.9}, "PBEsol against r²SCAN": {"on_each_member's_sign": {"agree": 6, "disagree": 0}, "on_each_pair's_order": {"agree": 14, "disagree": 1}, "mean_difference": 1.74, "mean_absolute_difference_as_percent_of_the_mean_size": 22.8, "mean_absolute_difference_in_changes_between_members_as_percent_of_their_mean_size": 48.4}}}, {"quantity": "the fall in the conductivity, as a mean over directions, at 300 K with 1e20 defects per cm³, in per cent", "methods_and_checks": ["Each value is from VASP's force constants in that method, our T-matrix for one defect, and phono3py's Boltzmann equation, with our own sum over the three lowest branches. HSE06 and PBEsol take part of their force constants from r²SCAN, so the three aren't independent. Scattering by free carriers is left out, and for dopants that give them the measured added resistivity is typically four times r²SCAN's. For other impurities r²SCAN's is typically off by a factor of 1.6, either way. Both missed our pass mark of 1.5. Defects nearly always lower the conductivity, so the tally of signs says little here."], "members": [{"member": "GaAs", "r²SCAN": 40.3, "HSE06": 36.9, "PBEsol": 38.4}, {"member": "Ge", "note": "It's rough in PBEsol, for a reason that its own record gives.", "r²SCAN": 38.1, "HSE06": 32.1, "PBEsol": 47.6}, {"member": "ordered SiGe", "r²SCAN": 51.4, "HSE06": 49.4, "PBEsol": 49.0}, {"member": "Si", "r²SCAN": 48.6, "HSE06": 48.7, "PBEsol": 43.8}, {"member": "4H-SiC", "r²SCAN": 48.8, "HSE06": 49.8, "PBEsol": 49.5}, {"member": "3C-SiC", "r²SCAN": 58.6, "HSE06": 60.1, "PBEsol": 58.9}], "agreement": {"margin": 1.0, "all methods": {"on_each_member's_sign": {"agree": 6, "disagree": 0}, "on_each_pair's_order": {"agree": 10, "disagree": 2, "too_close_to_tell": 3}}, "HSE06 against r²SCAN": {"on_each_member's_sign": {"agree": 6, "disagree": 0}, "on_each_pair's_order": {"agree": 12, "disagree": 0, "too_close_to_tell": 3}, "mean_difference": -1.47, "mean_absolute_difference_as_percent_of_the_mean_size": 4.9, "mean_absolute_difference_in_changes_between_members_as_percent_of_their_mean_size": 38.8}, "PBEsol against r²SCAN": {"on_each_member's_sign": {"agree": 6, "disagree": 0}, "on_each_pair's_order": {"agree": 11, "disagree": 2, "too_close_to_tell": 2}, "mean_difference": 0.233, "mean_absolute_difference_as_percent_of_the_mean_size": 6.9, "mean_absolute_difference_in_changes_between_members_as_percent_of_their_mean_size": 61.0}}}]}